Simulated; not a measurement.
{"formula": "CsCdMnCl5", "space_group": "C2/c", "property": "electric field gradients and quadrupole couplings", "method": {"name": "r²SCAN+U+rVV10 (U = 1.7 eV on Mn)", "program": "dft", "known_error": "In our tests on 74 crystals, none a known magnet or with a U, 83 quadrupole couplings lay typically 10% from the measured ones, but small ones can be far off, and in four salts with nearly degenerate d orbitals Fe's Mössbauer splittings were mostly 1.6 to 3 times too large."}, "notes": ["The gradients are for atoms at rest. Vzz is the tensor's principal value of largest size. A coupling is the size of eQVzz/h, for the isotope's tabulated quadrupole moment Q (Stone, IAEA, INDC(NDS)-0833, 2021). A site's number counts its element's sites in the structure's order.", "The gradients are those of the magnetic state, whose order, uneven filling of the orbitals or slight distortion can give a site a gradient or an asymmetry that the structure's symmetry forbids. Where it makes a site's atoms differ, the largest is given. An NQR line leaves out the hyperfine field of that order, which would split it.", "The remaining notes are on the crystal's structure and ground state.", "In our tests on five chlorides and bromides, the gap in r²SCAN with a U was up to 1.5 eV too narrow.", "r²SCAN+U+rVV10 can choose the wrong magnetic order, or give one to a crystal that really has none."], "caution": "Some of these results are doubtful; see the notes after them.", "structure": {"cell": {"a": 8.91, "b": 12.218, "c": 9.376, "beta": 111}, "sites": [["Cs", "4e", 0, 0.35, 0.25], ["Cd", "4a", 0, 0, 0], ["Mn", "4e", 0, 0.69, 0.25], ["Cl", "4e", 0, 0.0723, 0.25], ["Cl", "8f", 0.1067, 0.1996, 0.6016], ["Cl", "8f", 0.1924, 0.4191, 0.941]], "relaxed_in": "r²SCAN+U+rVV10 (U = 1.7 eV on Mn)", "starting_structure": "a calculated one from the Alexandria database"}, "values": {"sites": {"Cs": {"Vzz_1e21_V_per_m2": 6.56, "asymmetry": 0.35, "isotope": "133Cs", "quadrupole_coupling_size_MHz": 0.544, "highest_NQR_line_MHz": 0.115}, "Cd": {"Vzz_1e21_V_per_m2": -9.03, "asymmetry": 0.64}, "Mn": {"Vzz_1e21_V_per_m2": -1.57, "asymmetry": 0.85, "isotope": "55Mn", "quadrupole_coupling_size_MHz": 12.5, "highest_NQR_line_MHz": 3.39}, "Cl1": {"Vzz_1e21_V_per_m2": 13.0, "asymmetry": 0.39, "Vzz_axis": "along c", "isotope": "35Cl", "quadrupole_coupling_size_MHz": 25.6, "highest_NQR_line_MHz": 13.1}, "Cl2": {"Vzz_1e21_V_per_m2": 8.68, "asymmetry": 0.5, "Vzz_axis": "at 27° to its shortest bond (to Mn)", "isotope": "35Cl", "quadrupole_coupling_size_MHz": 17.2, "highest_NQR_line_MHz": 8.93}, "Cl3": {"Vzz_1e21_V_per_m2": 9.1, "asymmetry": 0.33, "Vzz_axis": "at 17° to its shortest bond (to Mn)", "isotope": "35Cl", "quadrupole_coupling_size_MHz": 18.0, "highest_NQR_line_MHz": 9.15}}}, "ground_state": {"method": "r²SCAN+U+rVV10", "program": "dft", "energy_above_hull_meV_per_atom": 73, "magnetic_order": "antiferromagnetic"}, "notes_on_the_results": {"notes": ["By Löwdin's projections, Cl1's p orbital along the axis of Vzz holds 1.78 electrons, and the two across it 1.93 each on average; Cl2's p orbital along the axis of Vzz holds 1.81 electrons, and the two across it 1.89 each on average; Cl3's p orbital along the axis of Vzz holds 1.81 electrons, and the two across it 1.91 each on average. These counts move charge from anions to cations, so they compare only between sites with like neighbours, and to about 0.03 electron. In our tests an imbalance of under 0.2 electron followed the gradient poorly.", "Where the asymmetry is near 1, Vzz's sign and axis say little."]}, "run_times": {"this_property": ["r²SCAN+U+rVV10 single point with electric field gradients (32 atoms, 48 k-points, spin-polarised): 68 s on 16 vCPUs (AMD EPYC).", "r²SCAN+U+rVV10 single point (32 atoms, 48 k-points, spin-polarised): 2.2 min on 16 vCPUs (Intel Xeon).", "Together these used 54 vCPU-minutes."]}}